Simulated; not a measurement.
{"formula": "CsPbRhF6", "space_group": "Imma", "property": "spin–orbit splittings at the band edges", "method": {"name": "r²SCAN with spin–orbit coupling", "program": "dft", "known_error": "In our tests on 11 semiconductors with no atom heavier than tellurium, r²SCAN's split-off energies were typically 5% under the measured ones (in Carrier and Wei, arXiv:cond-mat/0403409), while its gaps are usually too narrow, and its spin splittings have had only one test against measurement (Sakano et al., arXiv:1205.3005)."}, "notes": ["The bands, and so the gap, were made self-consistent with spin–orbit coupling, with no atom moved.", "The crystal has an inversion, which with time reversal keeps every level twofold, so no band's spins are split.", "The remaining notes are on the crystal's structure and ground state.", "In our tests on compounds of Rh, Ir, Pd, Pt or Au with oxygen or a halogen, the gap in r²SCAN was typically 30 to 50% narrower than HSE06's, which may itself be too wide."], "caution": "The crystal's structure or ground state is in some doubt; see the notes after the results.", "structure": {"cell": {"a": 7.476, "b": 8.265, "c": 10.587}, "sites": [["Cs", "4e", 0, 0.25, 0.5996], ["Pb", "4a", 0, 0, 0], ["Rh", "4c", 0.25, 0.25, 0.25], ["F", "4e", 0, 0.25, 0.1856], ["F", "4e", 0, 0.25, 0.8853], ["F", "16j", 0.2829, 0.0802, 0.1205]], "relaxed_in": "r²SCAN", "starting_structure": "a calculated one from the Alexandria database"}, "values": {"r²SCAN_gap_without_the_coupling_eV": 1.33, "r²SCAN_gap_with_the_coupling_eV": 1.31, "valence_top_at": "Γ", "conduction_bottom_at": "Γ", "valence_spin_splitting_meV": 0, "valence_spin_splitting_coefficient_α_eV_Å": 0, "conduction_spin_splitting_meV": 0, "conduction_spin_splitting_coefficient_α_eV_Å": 0}, "ground_state": {"method": "r²SCAN", "program": "dft", "energy_above_hull_meV_per_atom": 19, "magnetic_order": "none"}, "notes_on_the_results": {"notes": ["Without the coupling, neither edge is a threefold level that lies clear of the other bands, so no split-off energy is given.", "The remaining notes are on the crystal's structure and ground state.", "The crystal's relaxation moved far from the starting structure."]}, "run_times": {"this_property": ["r²SCAN+SOC single point with band energies (18 atoms, 3×3×3 k-mesh, with a search for the band edges over many further k-points): 14 s on 16 vCPUs (Intel Xeon)."]}}